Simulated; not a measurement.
{"material": "amorphous Hf₉₁Te₉ oxide", "nominal_atomic_percent": {"Hf": 30.33, "O": 66.67, "Te": 3.0}, "how_its_cells_were_made": "The learned potential PET-MAD-S 1.6 cooled 6 melts of about 99 atoms (starting temperature 4200 to 4500 K) at 93 to 99 K/ps, with its pressure corrected to DFT's, to 45% of their starting temperature, and then to 300 K in a few ps. VASP, in r²SCAN+rVV10 without spin, then relaxed each glass's atoms and volume at 0 K. Springs kept the hot anions from pairing. So fast a quench leaves more disorder than a real glass has, and the composition may really crystallise or unmix.", "cells": 6, "density": {"method": "The volume that VASP's r²SCAN+rVV10 gave after the learned potential's quench.", "known_error": "It was 4% from the measured density (root mean square) in 45 oxide glasses and dense films.", "g_per_cm3": 8.95}, "thermal_conductivity": {"method": "Calculated by the harmonic theory of Allen and Feldman, in r²SCAN+rVV10 without spin, by our plane-wave PAW DFT code. That relaxed each cell's atoms again at its volume, to 0.003 eV/Å, and found its force constants by perturbation theory, at 500 eV and Γ. They were interpolated to 4×4×4 wavevectors, with the long-ranged forces of the Born charges. A mode's diffusivity sums its couplings to the others by the heat flux, and we gave that sum's delta function a Gaussian's standard deviation of 1.1 meV, which is four spacings of the lower half of the modes. The modes have Bose–Einstein statistics, and the structure is frozen at every temperature. Anharmonicity, the long free paths of sound waves, any electrons' heat and a film's interfaces are left out.", "known_error": "It usually reads low, and it failed its check on films. For about 55 bulk oxide glasses at room temperature, it gave a median 0.8 of the measured value, and 0.65 to 1.1 for eight in ten. About a quarter of those were measured as diffusivities, which we multiplied by our own heat capacities. For 19 oxide and nitride films the median was 0.8 too, but that range was 0.5 to 1.6, and it predicted the changes between one laboratory's films no better than assuming none. In–Zn and In–Ga–Zn oxides read 0.45 to 0.75, and no oxide of Hf or Zr could be checked. Other temperatures are nearly unchecked, and the cold values can be much lower still, as Si₃N₄'s was at 100 K.", "numerical_tests": "In tests on three to fourteen oxide cells each, other k-points, a higher cutoff or HSE06 moved the value at 300 K by under 2%. Twice the atoms moved Al₂O₃'s by 2%, and SiO₂'s by −1 ± 8%. VASP's force constants, with our own sum, agreed within 3% in two cells.", "cautions": ["Some of these results are doubtful; see the notes after them."], "at_300_k_w_per_m_k": 0.795, "its_standard_error_over_the_cells": 0.01, "by_cell_at_300_k_w_per_m_k": {"1": 0.844, "2": 0.802, "3": 0.768, "4": 0.806, "5": 0.771, "6": 0.781}, "thermal_diffusivity_at_300_k_mm2_per_s": 0.322, "by_temperature_w_per_m_k": {"100 K": 0.392, "150 K": 0.538, "200 K": 0.651, "250 K": 0.735, "300 K": 0.795, "400 K": 0.872, "500 K": 0.914, "600 K": 0.94}, "notes_on_the_results": {"cautions": ["In cells 3 and 5, some interpolated modes away from Γ are imaginary, and are left out."]}}, "minimum_thermal_conductivity": {"method": "Cahill and Pohl's formula, for comparison, with the speeds of sound from Voigt's averages of VASP's r²SCAN+rVV10 elastic constants. For those a learned potential proposed how the ions follow a strain.", "known_error": "For about 75 oxides and nitrides, the value at 300 K was a median 1.0 times the measured one, and 0.7 to 1.6 for eight in ten. Such cells' Young's moduli average about a fifth under the measured ones, so the speeds are probably a tenth low.", "longitudinal_and_transverse_speeds_km_per_s": [4.41, 2.36], "at_300_k_w_per_m_k": 0.85, "at_high_temperature_w_per_m_k": 0.93}, "thermodynamics": {"method": "Our harmonic sums over the same r²SCAN+rVV10 modes of our DFT code, at constant volume.", "known_error": "They weren't checked against measurements. They leave out anharmonicity, expansion, the glass transition and the configurational entropy.", "heat_capacity_j_per_g_k": {"100 K": 0.119, "150 K": 0.174, "200 K": 0.219, "250 K": 0.252, "300 K": 0.276, "400 K": 0.307, "500 K": 0.325, "600 K": 0.335}, "vibrational_entropy_at_300_k_j_per_k_and_mole_of_atoms": 20.6, "zero_point_energy_mev_per_atom": 67.1}, "vibrations": {"method": "Our sums over the same harmonic r²SCAN+rVV10 modes and Allen–Feldman diffusivities of our DFT code, with the cells pooled. A participation ratio is 1 where all atoms share a mode's energy equally.", "known_error": "They weren't checked against measurements. In four cells of various glasses, VASP's wavenumbers agreed within about 5 cm⁻¹ (root mean square). So small a cell describes the lowest band poorly, and overstates a localised mode's participation ratio.", "columns": ["per cent of the modes", "their mean diffusivity in mm²/s", "per cent of the conductivity at 300 K", "their mean participation ratio at Γ", "per cent of the infrared intensity at Γ, by the Born charges of every cell"], "by_wavenumber_per_cm": {"0 to 50": [2.0, 0.763, 6.4, 0.21, 0.1], "50 to 100": [8.5, 0.439, 15.1, 0.24, 0.7], "100 to 150": [10.6, 0.368, 15.5, 0.27, 1.4], "150 to 200": [9.3, 0.314, 11.3, 0.32, 2.8], "200 to 250": [8.1, 0.225, 6.8, 0.34, 5.3], "250 to 300": [6.4, 0.241, 5.5, 0.32, 11.1], "300 to 350": [6.5, 0.29, 6.3, 0.33, 15.3], "350 to 400": [6.7, 0.302, 6.3, 0.33, 14.5], "400 to 450": [7.0, 0.311, 6.3, 0.32, 12.7], "450 to 500": [6.8, 0.3, 5.5, 0.31, 10.8], "500 to 550": [6.3, 0.283, 4.4, 0.28, 6.7], "550 to 600": [5.7, 0.28, 3.6, 0.27, 6.1], "600 to 650": [4.2, 0.302, 2.6, 0.26, 4.3], "650 to 700": [3.6, 0.314, 2.0, 0.26, 2.7], "700 to 750": [3.7, 0.261, 1.6, 0.24, 2.1], "750 to 800": [2.7, 0.146, 0.6, 0.15, 1.3], "800 to 850": [1.7, 0.114, 0.2, 0.08, 1.6], "850 to 900": [0.3, 0.062, 0.0, 0.04, 0.4], "900 to 950": [0.1, 0.041, 0.0, 0.04, 0.1]}}, "dielectric_response": {"method": "Perturbation theory in r²SCAN+rVV10 by our DFT code, on a shifted 2×2×2 mesh, with the ions' part from the harmonic modes at Γ. One soft mode can dominate that part in a cell, so these are medians over every cell.", "known_error": "These weren't themselves checked against measurements. In 356 oxide cells both constants were a median 2% above those of a method in VASP, whose static constant erred by about 25% against measured oxides. That one was 1.6 to 1.8 times too high for five of nine films with much La or Zr, and only 0.4 to 0.6 of the four highest measured constants, those of Nb₂O₅, SrTa₂O₆, LaLuO₃ and a bismuth borate.", "electronic_dielectric_constant": 4.37, "static_dielectric_constant": 18.8, "mean_born_charges_e": {"Hf": 4.97, "O": -2.45, "Te": 4.2}}, "run_times": ["r²SCAN+rVV10 relaxation, perturbation theory with a field and Allen–Feldman sums in our DFT code, 6 runs (99 atoms): 781 to 1,018 s each on 16 vCPUs (AMD EPYC)."]}